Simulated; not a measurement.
{"formula": "Sc8Cu2In", "space_group": "C2/m", "property": "magnetic moments under pressure", "method": {"name": "r²SCAN, from cells of slightly less and more volume with the shape and atoms relaxed, at 0 K", "program": "dft", "known_error": "In our tests of r²SCAN on three strongly magnetic metals, the net moment's fall with pressure was within 12% of the measured one in two of them, but three times too small in YFe₂, and in 29 crystals whose d ln m/d ln V was 1 or more, another meta-GGA found no magnetic order in half, and typically differed by a factor of two in the rest."}, "caution": "The crystal's structure or ground state is in some doubt; see the notes after the results.", "values": {"log_moment_slope_with_log_volume": 1.81, "hydrostatic_bulk_modulus_GPa": 66.9}, "structure": {"cell": {"a": 15.656, "b": 4.632, "c": 7.216, "beta": 115.2}, "sites": [["Sc", "4i", 0.1035, 0, 0.477], ["Sc", "4i", 0.1868, 0, 0.9752], ["Sc", "4i", 0.3228, 0, 0.7326], ["Sc", "4i", 0.4519, 0, 0.2529], ["Cu", "4i", 0.3097, 0, 0.3532], ["In", "2a", 0, 0, 0]], "relaxed_in": "r²SCAN", "starting_structure": "a calculated one from the Alexandria database"}, "ground_state": {"method": "r²SCAN", "program": "dft", "energy_above_hull_meV_per_atom": 45, "magnetic_order": "ferromagnetic", "kind_of_order_is_decided_in_this_method": false}, "notes_on_the_results": {"notes": ["With 2% less and more volume (steps of 0.02 in ln V), and the shape and atoms relaxed, in the same magnetic order, the pressure changes by +1.39 and −1.29 GPa, which is a bulk modulus of 66.9 GPa. Each 1% of volume changes a by 0.40%, b by 0.39% and c by 0.14%, and the angles too.", "The integral of the spin density's size, which is 0.14 μB per atom, changes by −3.54% when squeezed and by +3.70% when stretched, so d ln m/d ln V is 1.81. The net moment changes by −0.020 and +0.022 μB per formula unit.", "The remaining notes are on the crystal's structure and ground state.", "The magnetic order is undecided, since the lowest states are too close to rank with confidence. DFT often gives a metal weak moments that the real one lacks, so this one's may not be real."]}, "run_times": {"this_property": ["r²SCAN relaxation in a fixed cell, 9 runs (11 atoms, 384 k-points, spin-polarised): from 36 s (2 steps) to 3.9 min (4 steps) on 16 vCPUs, summing to 15 min."]}}